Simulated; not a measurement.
{"formula": "Ba2IrN", "space_group": "P4/mmm", "property": "plasma frequency and Fermi velocity", "method": {"name": "r²SCAN+rVV10", "program": "The DFT code and BoltzTraP2 26.3.1", "known_error": "In our tests on 28 metals, its plasma frequencies missed the measured ones by 13% in the median and were mostly too high, most of all in the magnets Fe and FeSn, at 1.7 and 2.6 times the measured."}, "notes": ["BoltzTraP2 interpolated the bands from 165 irreducible k-points. The sums over the Fermi surface are at 300 K, without spin–orbit coupling. The plasma frequency is Drude's, unscreened. All electrons are taken to have one mean free path λ, which isn't calculated. Correlations that make electrons heavier are left out."], "values": {"plasma_frequency_eV": 3.71, "rms_fermi_velocity_1e5_m_per_s": 4.59, "resistivity_times_mean_free_path_1e-16_ohm_m2": 18.7, "lowest_plasma_frequency_eV": 2.49, "highest_plasma_frequency_eV": 5.37, "resistivity_times_mean_free_path_along_best_axis_1e-16_ohm_m2": 10.4, "resistivity_times_mean_free_path_along_worst_axis_1e-16_ohm_m2": 30.8}, "structure": {"cell": {"a": 5.685, "c": 3.769}, "sites": [["Ba", "2e", 0, 0.5, 0.5], ["Ir", "1a", 0, 0, 0], ["N", "1b", 0, 0, 0.5]], "relaxed_in": "r²SCAN+rVV10", "starting_structure": "a calculated one from the Alexandria database"}, "ground_state": {"method": "r²SCAN+rVV10", "program": "dft", "energy_above_hull_meV_per_atom": 0, "magnetic_order": "none"}, "notes_on_the_results": {"notes": ["The plasma frequency is 2.49 eV in the ab plane and 5.37 along c, with a root mean square of 3.71. On their own k-mesh, these sums have 0.76 states per eV and atom at the Fermi level.", "The resistivity times λ is 30.8 × 10⁻¹⁶ Ω m² in the ab plane and 10.4 along c, with a harmonic mean of 18.7."]}, "run_times": {"this_property": ["r²SCAN+rVV10 single point with band energies, 2 runs (4 atoms, 350 k-points): 10 s (bands at 165 k-points) and 12 s (bands at 70 k-points) on 4 vCPUs (AMD EPYC).", "r²SCAN+rVV10 single point with band energies (4 atoms, 350 k-points, bands at 320 k-points): 7 s on 16 vCPUs (AMD EPYC).", "BoltzTraP2, band interpolation and Boltzmann transport, 2 runs (4 atoms, 4 bands): 3 s (70 irreducible k-points) and 3 s (165 irreducible k-points) on 4 vCPUs (AMD EPYC).", "Together these used 3.7 vCPU-minutes."]}}